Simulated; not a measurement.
{"formula": "RbSn(SO4)2", "space_group": "P-3", "property": "magnetic ground state among collinear orders", "method": {"name": "r²SCAN", "program": "dft", "known_error": "On insulators without a U in our tests, it told rightly whether a magnet has a net moment or is an antiferromagnet in 124 of 135, missed measured ordered moments by 0.4 μB on average, and gave an order to 9 of 22 that really have none. Its competing phases and elements may have used any of our builds. Put on one zero, their energies agreed within 0.13 meV per atom in nine of ten, but about one magnetic run in fifty ended in another state."}, "notes": ["The moments are spins alone, and a site's is that within a sphere whose radius is about 0.4 of its atom's shortest bond.", "A label such as O2 counts that element's sites, in the structure's order.", "The values with spin–orbit coupling rest on a further run, with no atom moved and the spins started along c. All the others leave it out."], "caution": "Some of these results are doubtful; see the notes after them.", "structure": {"cell": {"a": 4.993, "c": 8.584}, "sites": [["Rb", "1a", 0, 0, 0], ["Sn", "1b", 0, 0, 0.5], ["S", "2d", "1/3", "2/3", 0.2789], ["O", "2d", "1/3", "2/3", 0.1099], ["O", "6g", 0.0605, 0.3775, 0.3388]], "relaxed_in": "r²SCAN", "starting_structure": "a calculated one from the Alexandria database"}, "values": {"magnetic_order": "ferromagnetic", "kind_of_order_is_decided_in_this_method": false, "net_moment_μB_per_formula_unit": 1.0, "magnetisation_T": 0.063, "site_moments_μB": {"Sn": 0.23, "O2": 0.06}, "with_spin_orbit": {"sizes_of_spin_moments_μB": {"Sn": 0.23}, "net_spin_moment_μB_per_formula_unit": 1.0}, "without_it_on_the_same_k_points": {"sizes_of_spin_moments_μB": {"Sn": 0.23}, "net_spin_moment_μB_per_formula_unit": 1.0}, "list_of_orders": [{"order": "spins opposed in none of the Sn–Sn pairs at 4.99 Å and all at 8.58 Å", "energy_meV_per_magnetic_atom": -0.2}, {"order": "parallel spins", "energy_meV_per_magnetic_atom": 0}, {"order": "spins opposed in 2/3 of the Sn–Sn pairs at 4.99 Å and none at 8.58 Å", "energy_meV_per_magnetic_atom": 1.7}, {"order": "spins opposed in 2/3 of the Sn–Sn pairs at 4.99 Å and all at 8.58 Å", "energy_meV_per_magnetic_atom": 1.7}]}, "ground_state": {"method": "r²SCAN", "program": "dft", "energy_above_hull_meV_per_atom": 67}, "notes_on_the_results": {"notes": ["By their coarse meshes of k-points, the list's energies can be several meV off.", "The magnetic order is undecided, since the lowest states are too close to rank with confidence. One of them has opposed spins and no net moment, and the values are for another.", "No state is clearly lower than this one, of those found from five collinear starts. The list's distances and energies, per Sn, are from rougher runs with fewer k-points, on the structure relaxed from parallel spins. With the full k-points, and relaxed only where that promised a gain, the best other state lies 0.2 meV per Sn lower. That is so slight that parallel spins are shown by convention. The gap depends on the order: in r²SCAN and on the same k-points, another state, with opposed spins and no net moment, has a gap that is 0.07 eV wider. In the rougher runs, an opposed order at +1.7 meV per Sn has a gap in r²SCAN that is 0.14 eV wider than parallel spins'. The list leaves out the state without moments, which lies at +153.", "In r²SCAN, a gap as narrow as this crystal's is often half the real one, or less.", "By the formula's charges, its Sn has a partly filled s shell, so in the real crystal those ions may split into two valences, and have no moments. In our tests the lowest forms of BaBiO₃, SrBiO₃ and BiO₂ had two Bi sites and no moments."]}}